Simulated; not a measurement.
{"formula": "RuRh6Zn", "space_group": "P4/mmm", "property": "relaxed structure and formation energy", "method": {"name": "r²SCAN", "program": "dft", "known_error": "On alloys and other crystals with few anions or none in our tests, it missed measured formation enthalpies by 0.05 eV per atom and volumes by 1.5% on average. Its competing phases and elements may have used any of our builds. Put on one zero, their energies agreed within 0.13 meV per atom in nine of ten, but about one magnetic run in fifty ended in another state."}, "notes": ["A learned potential took the relaxation's first steps, and DFT finished it. No distortion of lower symmetry was looked for, except any that an order of spins or orbitals brings, so the crystal may be unstable against one.", "The hull is built from a list of measured and predicted phases of these elements, in the same method. Most of those were relaxed by a learned potential and then loosely by DFT, which in a few left the potential's cell as it was.", "In our tests the cohesive energies of 22 transition metals missed by 0.4 eV per atom on average, and a compound carries its elements' errors in proportion.", "The states at the Fermi level are averaged over about 0.1 eV.", "A label such as Rh1 counts that element's sites, in the structure's order.", "The formation energy is relative to hcp Ru, fcc Rh and hcp Zn.", "Our list of phases has no other structure of this formula, so none was compared."], "structure": {"cell": {"a": 3.79, "c": 7.606}, "sites": [["Ru", "1a", 0, 0, 0], ["Rh", "1c", 0.5, 0.5, 0], ["Rh", "1d", 0.5, 0.5, 0.5], ["Rh", "4i", 0, 0.5, 0.2459], ["Zn", "1b", 0, 0, 0.5]], "relaxed_in": "r²SCAN", "before_relaxation": {"source": "a calculated one from the Alexandria database", "space_group": "P4/mmm", "cell": {"a": 3.833, "c": 7.681}, "sites": [["Ru", "1a", 0, 0, 0], ["Rh", "1c", 0.5, 0.5, 0], ["Rh", "1d", 0.5, 0.5, 0.5], ["Rh", "4i", 0, 0.5, 0.2458], ["Zn", "1b", 0, 0, 0.5]]}}, "values": {"formation_energy_eV_per_atom": -0.09, "energy_above_hull_meV_per_atom": 21, "cohesive_energy_eV_per_atom": 5.14, "band_gap_eV": 0.0, "states_at_fermi_level_per_eV_per_atom": 0.91, "unenhanced_sommerfeld_coefficient_mJ_per_K2_per_mol_of_atoms": 2.15, "density_g_per_cm3": 11.92, "volume_Å3_per_atom": 13.65, "magnetic_order": "none", "dimensions_of_bonding": 3, "is_polar": false, "nearest_neighbours_Å": {"Rh–Rh": 2.66, "Ru–Rh": 2.66, "Rh–Zn": 2.68}, "neighbours": {"Ru": "12 Rh (8 at 2.66 and 4 at 2.68 Å) [cuboctahedron]", "Rh1": "8 Rh at 2.66 Å and 4 Ru at 2.68 Å [cuboctahedron]", "Rh2": "4 Zn at 2.68 Å and 8 Rh at 2.71 Å [cuboctahedron]", "Rh3": "2 Ru at 2.66 Å, 8 Rh (2 at 2.66, 4 at 2.68 and 2 at 2.71 Å) and 2 Zn at 2.71 Å [cuboctahedron]", "Zn": "12 Rh (4 at 2.68 and 8 at 2.71 Å) [cuboctahedron]"}, "shortest_distances_of_other_pairs_Å": {"Ru–Ru": 3.79, "Zn–Zn": 3.79, "Ru–Zn": 3.8}, "lowest_mixture_of_other_formulas": [{"formula": "RuRh8", "space_group": "I4/mmm", "share_of_atoms": 0.643, "formation_energy_eV_per_atom": -0.002, "structure_is_from": "Alexandria"}, {"formula": "RhZn", "space_group": "Pm-3m", "share_of_atoms": 0.25, "formation_energy_eV_per_atom": -0.436, "structure_is_from": "the Materials Project"}, {"formula": "RuRh", "space_group": "P-3m1", "share_of_atoms": 0.107, "formation_energy_eV_per_atom": -0.008, "structure_is_from": "Alexandria"}], "energy_above_that_mixture_meV_per_atom": 21}, "notes_on_the_results": {"notes": ["No lower state came from starting with parallel or opposed spins."]}, "run_times": {"relaxation_and_ground_state": ["The learned potential PET-MAD, first guess at the structure, which DFT may not use (8 atoms): 10 s on 4 vCPUs (Intel Xeon).", "r²SCAN single point, 18 runs: from 6 s (8 atoms, 384 k-points, light settings) to 26 s (16 atoms, 196 k-points, spin-polarised, light settings) on 4 vCPUs (AMD EPYC), summing to 3.9 min.", "r²SCAN single point (16 atoms, 192 k-points, spin-polarised, light settings): 16 s on 16 vCPUs (AMD EPYC).", "r²SCAN relaxation (8 atoms, 384 k-points, 6 steps): 22 s on 4 vCPUs (AMD EPYC).", "r²SCAN single point with band energies (8 atoms, 432 k-points, bands at 175 k-points): 22 s on 4 vCPUs (AMD EPYC).", "Together these used 23 vCPU-minutes."]}}